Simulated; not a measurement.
{"formula": "ErPtZn", "space_group": "Pnma", "property": "surface energy and work function", "of": {"face": "(1 0 0)", "termination": "Er, with Zn at 0.61 Å beneath it as cut"}, "method": {"name": "r²SCAN on a slab", "program": "our DFT code", "known_error": "In our r²SCAN tests, work functions were 0.2 eV too low on average and up to 0.7 (37 faces of 16 crystals), and five elements' mean surface energies within 21% of measurement; compounds' are untested."}, "notes": ["The surface stress is rough: in our test on one face of a metal, it went from 0.8 to 1.9 N/m with the mesh and the thickness.", "The cut breaks 18.2 Er–Zn (3.13 to 3.47 Å), 12.2 Er–Er (3.59 to 3.68 Å), 12.2 Er–Pt (2.91 Å), 6.1 Pt–Zn (2.69 Å) and 6.1 Zn–Zn (2.93 Å) bonds per nm², for the two new faces together.", "The slab is bare and stoichiometric. A learned potential (PET-OMat) chose its cut and starting positions, from which r²SCAN relaxed it. A reconstruction may have been missed, and no other thickness was tried.", "The values leave out spin–orbit coupling.", "The remaining notes are on the crystal's structure and ground state.", "Er is calculated as trivalent, with its 4f electrons held in the core, so their moment and levels are left out. Its PAW file is pslibrary's, regenerated with an added f projector that was set by agreement with VASP.", "The ground state's values with spin–orbit coupling are our DFT code's without it, plus the changes that VASP finds in r²SCAN, since our DFT code can't add it with our PAW files that hold 4f electrons in the core."], "caution": "The crystal's structure or ground state is in some doubt; see the notes after the results.", "values": {"surface_energy_J_per_m2": 1.44, "work_function_eV": 3.04, "tensile_surface_stress_averaged_over_directions_N_per_m": 1.3, "outer_atoms_move_out_from_slab_middle_A": {"Er": -0.2}}, "structure": {"cell": {"a": 6.869, "b": 4.056, "c": 8.113}, "sites": [["Er", "4c", 0.0454, 0.25, 0.1851], ["Pt", "4c", 0.2493, 0.25, 0.8773], ["Zn", "4c", 0.1344, 0.25, 0.5631]], "relaxed_in": "r²SCAN", "starting_structure": "a calculated one from the Materials Project", "slab": {"atoms": 24, "thickness_A": 13.7, "surface_cell": {"a": 4.06, "b": 8.11, "gamma": 90.0}}}, "ground_state": {"method": "r²SCAN", "program": "our DFT code", "energy_above_hull_meV_per_atom": 0, "magnetic_order_without_4f_moments": "none"}, "notes_on_the_results": {"notes": ["The remaining notes are on the crystal's structure and ground state.", "Learned potentials relaxed some other structures of this formula and put them higher, and DFT didn't calculate them, so one may still be lower."]}, "run_times": {"this_property": ["The learned potential PET-OMat, first guess at the structure, which DFT may not use (12 atoms): 8 s on 4 vCPUs (Intel Xeon).", "The learned potential PET-OMat, screening and relaxations of candidate slabs, 3 runs (at most 112 atoms): from 29 s (1 face) to 3.1 min (13 faces) on 16 vCPUs, summing to 4.1 min.", "Our DFT code, r²SCAN relaxation in a fixed cell, 3 runs (cell with vacuum, 5 steps): from 26 s (24 atoms, 45 k-points) to 74 s (48 atoms, 20 k-points) on 16 vCPUs, summing to 2.5 min.", "Our DFT code, r²SCAN single point, 6 runs: from 18 s (12 atoms, 896 k-points) to 61 s (48 atoms, 42 k-points, cell with vacuum) on 16 vCPUs (AMD EPYC), summing to 3.6 min.", "Together these used 2.7 vCPU-hours.", "These runs were for 3 cuts of its faces together."]}}